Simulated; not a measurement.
{"material": "Fm-3m Pd(111) on Ibam Ti₆Ge₅(110)", "family": "joints between two conductors", "design": {"substrate": "Ti6Ge5", "film": "Pd", "fit": 1}, "method": "One abrupt interface between two stoichiometric slabs in vacuum, at 0 K, with the film strained to the substrate. Indices are on the axes of each space group's standard setting. Each crystal was relaxed beforehand in r²SCAN+rVV10 in VASP. The learned potential PET-MAD ranked its faces and endings, and with D3 chose the arrangement, and but for magnetic metals and some other magnets set the film's thinning and inner displacements and each slab's far face, which DFT holds as they are. r²SCAN+rVV10 in our DFT code (PAW, 480 eV, dipole correction) relaxed up to 6 Å on each side of the interface, and the same atoms of each slab alone, for up to three pairs of endings. The values are those of the pair with the highest work of separation less the cost of its two cuts, which is the potential's less what the bare slabs gain in DFT.", "check_against_measurements": {"summary": "The works were compared with published values for 30 pairs. The 6 pairs of solid elements, whose values rest on estimated surface energies, were 0.27 J/m² off (root mean square), but the 24 of a metal on a carbide, nitride or boride, mostly measured as liquid drops and then raised by 28% (the median by which the solid metals' calculated surface energies exceed their liquids' measured surface tensions), were 1.3 J/m² too high on average, and their differences hardly beat predicting none (1.15 against 1.26 J/m²). The work functions of 41 faces, nearly all of elements, were 0.31 eV off, and 0.11 eV too low on average. Works between other compounds, and the distance, are unchecked. About a fifth of the library was added after this comparison: most of its magnets, ordered alloys and semimetals, every crystal of over 24 atoms, and those with Pr, Nd or a noble gas.", "properties": {"work of separation": {"bar": "missed, with an error in a change of 1.18 J/m², against a bar of 0.45 and 1.44 for predicting no change", "least_change_taken_as_resolved": "1.45 J/m²"}, "contact potential": {"bar": "missed, with an error in a change of 0.41 eV, against a bar of 0.30 and 0.82 for predicting no change", "least_change_taken_as_resolved": "0.45 eV"}}}, "warnings": ["Nothing tests how far the two crystals would react in time, or whether this interface could be grown. Other faces, endings or oxygen contents can give very different values."], "substrate": {"formula": "Ti6Ge5", "space_group": "Ibam", "lattice_lengths_A": [7.916, 16.842, 5.202], "face": "(110)", "cells_in_the_ending": 1, "outer_planes_before_relaxing": "Ge, Ti₃Ge at 0.7 Å, Ti at 1.1 Å, Ti at 1.6 Å", "on_the_relaxed_bare_face": "each element's outermost atom lies at a depth of 0.0 Å for Ge and 0.5 Å for Ti", "bare_work_function_eV": 4.56}, "film": {"formula": "Pd", "space_group": "Fm-3m", "lattice_lengths_A": [3.897, 3.897, 3.897], "face": "(111)", "cells_in_the_ending": 1, "outer_planes_before_relaxing": "Pd, Pd at 2.3 Å", "note": "The lattice lengths are the unstrained crystal's, and the bare levels the strained film's.", "bare_work_function_eV": 5.24}, "fit": "14 cells of Pd(111) on 2 of Ti₆Ge₅(110), with [2-1-1] along [1-1-1], in 96.8 Å² and 172 atoms; the film is strained by +5.0% and +0.2% in the plane and −2.1% along its normal", "values": {"work_of_separation_J_per_m2": 4.39, "shortest_distance_across_A": 2.31, "contact_potential_eV": 0.69}, "standard_errors": {}, "definitions": {"work_of_separation_J_per_m2": "The energy to part the interface into two relaxed slabs, with the film still strained.", "shortest_distance_across_A": "The shortest distance between an atom of the substrate and one of the film.", "contact_potential_eV": "The film's work function less the substrate's, on the bare faces that join."}, "search": ["the learned potential PET-MAD, with D3's dispersion, relaxed 48 placings of 3 pairs of endings, and has a work of separation of 4.64 J/m² for this one", "Ti₆Ge₅ ends, before relaxing and in one cell of its face, in Ge, Ti₃Ge at 0.7 Å, Ti at 1.1 Å, Ti at 1.6 Å"], "other_endings": ["in the same DFT with Ti₆Ge₅ ending in Ge, Ge at 0.4 Å, Ti₃Ge at 1.1 Å, Ti at 1.5 Å, which ranks 0.23 J/m² behind: contact potential +0.39 eV and work of separation 4.10 J/m², with a bare work function of 4.86 eV for Ti₆Ge₅ and Pd–Ge nearest across (its joined cell's furthest atom, of Pd, moved 0.66 Å)"], "bonding": "shortest distance across 2.31 Å (Pd–Ge, the film's atom first); contacts within 1.17 times their covalent radii and 0.7 Å of both atoms' shortest: Pd–Ge 12.4 per nm² at 2.31–2.79 Å, Pd–Ti 30.0 per nm² at 2.41–3.23 Å", "structure": {"cell_A": [[-2.601, 9.305, 0.0], [-10.404, 0.0, 0.0], [0.0, 0.0, 40.32]], "symbols": "Ge Ge Ge Ge Ti Ti Ti Ti Ti Ti Ge Ge Ge Ge Ti Ti Ti Ti Ti Ti Ge Ge Ge Ge Ge Ge Ti Ti Ti Ti Ti Ti Ge Ge Ge Ge Ti Ti Ti Ti Ti Ti Ge Ge Ge Ge Ge Ge Ti Ti Ti Ti Ti Ti Ge Ge Ge Ge Ti Ti Ti Ti Ti Ti Ge Ge Ge Ge Ge Ge Ti Ti Ti Ti Ti Ti Ge Ge Ge Ge Ti Ti Ti Ti Ti Ti Ge Ge Pd Pd Pd Pd Pd Pd Pd Pd Pd Pd Pd Pd Pd Pd Pd Pd Pd Pd Pd Pd Pd Pd Pd Pd Pd Pd Pd Pd Pd Pd Pd Pd Pd Pd Pd Pd Pd Pd Pd Pd Pd Pd Pd Pd Pd Pd Pd Pd Pd Pd Pd Pd Pd Pd Pd Pd Pd Pd Pd Pd Pd Pd Pd Pd Pd Pd Pd Pd Pd Pd Pd Pd Pd Pd Pd Pd Pd Pd Pd Pd Pd Pd Pd Pd", "substrate_atoms": 88, "positions_from_the_learned_potential_A": [[-2.58, 6.11, 7.03], [-2.6, 3.6, 7.42], [-10.41, 0.84, 8.24], [-10.41, 5.82, 8.39], [-10.41, 3.33, 8.57], [-9.06, 7.95, 8.75], [-11.74, 7.96, 8.76], [-2.6, 1.68, 9.16], [-2.6, 5.16, 9.49], [-10.4, 0.84, 10.82], [-10.4, 8.81, 10.85], [-3.92, 3.38, 10.91], [-1.28, 3.38, 10.91], [-2.6, 7.19, 11.01], [-10.41, 5.9, 11.11], [-2.6, 1.56, 12.31], [-2.6, 5.15, 12.74], [-9.1, 8.07, 13.13], [-11.7, 8.07, 13.13], [-10.4, 3.46, 13.21], [-10.4, 0.98, 13.32], [-10.4, 5.91, 13.86], [-2.6, 3.04, 14.29], [-2.6, 0.32, 14.71], [-2.6, 6.77, 15.13], [-10.4, 2.39, 15.58], [-2.6, 9.21, 15.8], [-3.9, 4.62, 15.91], [-1.3, 4.61, 15.89], [-10.41, 7.53, 16.26], [-2.59, 1.78, 16.67], [-2.59, 6.73, 17.82], [-10.42, 5.56, 18.03], [-6.49, 9.24, 18.07], [-3.93, 9.2, 18.09], [-2.59, 3.82, 18.12], [-10.39, 2.52, 18.06], [-10.43, 7.59, 19.84], [-2.55, 1.63, 19.84], [-9.14, 4.64, 20.18], [-11.66, 4.58, 20.24], [-12.96, 9.24, 20.32], [-2.54, 6.81, 20.41], [-10.31, 2.36, 20.53], [-7.78, 6.11, 7.03], [-7.81, 3.6, 7.42], [-5.2, 0.84, 8.24], [-5.21, 5.82, 8.39], [-5.21, 3.33, 8.57], [-3.86, 7.95, 8.75], [-6.54, 7.96, 8.76], [-7.8, 1.68, 9.16], [-7.81, 5.16, 9.49], [-5.2, 0.84, 10.82], [-5.2, 8.81, 10.85], [-9.12, 3.38, 10.91], [-6.49, 3.38, 10.91], [-7.8, 7.19, 11.01], [-5.2, 5.9, 11.11], [-7.8, 1.56, 12.31], [-7.8, 5.15, 12.74], [-3.9, 8.07, 13.13], [-6.5, 8.07, 13.13], [-5.2, 3.46, 13.21], [-5.2, 0.98, 13.32], [-5.2, 5.91, 13.86], [-7.8, 3.04, 14.29], [-7.8, 0.32, 14.71], [-7.8, 6.77, 15.13], [-5.2, 2.4, 15.58], [-7.81, 9.21, 15.78], [-9.11, 4.62, 15.89], [-6.49, 4.62, 15.88], [-5.21, 7.53, 16.23], [-7.8, 1.81, 16.67], [-7.82, 6.75, 17.81], [-5.21, 5.6, 18.04], [-11.67, 9.27, 18.08], [-9.13, 9.28, 18.08], [-7.77, 3.86, 18.1], [-5.19, 2.55, 18.07], [-5.31, 7.61, 19.9], [-7.71, 1.79, 19.87], [-3.86, 4.74, 20.2], [-6.51, 4.79, 20.24], [-5.22, 0.1, 20.33], [-7.99, 6.91, 20.36], [-5.04, 2.6, 20.54], [-9.6, 0.1, 33.29], [-10.09, 1.67, 31.1], [-10.58, 3.24, 28.93], [-9.73, 0.15, 26.74], [-10.24, 1.74, 24.58], [-8.75, 1.25, 22.23], [-1.24, 2.1, 33.29], [-1.73, 3.67, 31.1], [-2.22, 5.24, 28.93], [-1.41, 2.15, 26.76], [-1.95, 3.74, 24.62], [-10.74, 3.47, 22.54], [-3.28, 4.09, 33.29], [-3.77, 5.66, 31.1], [-4.26, 7.23, 28.93], [-3.47, 4.15, 26.77], [-3.96, 5.74, 24.59], [-2.36, 5.32, 22.44], [-10.9, 4.76, 33.29], [-11.39, 6.33, 31.1], [-11.88, 7.89, 28.93], [-11.07, 4.82, 26.76], [-11.49, 6.39, 24.57], [-9.92, 5.99, 22.19], [-2.54, 6.75, 33.29], [-3.03, 8.32, 31.1], [-0.91, 0.58, 28.93], [-2.69, 6.81, 26.74], [-3.14, 8.4, 24.51], [-11.87, 7.95, 22.31], [-4.58, 8.74, 33.29], [-2.47, 1.01, 31.1], [-2.96, 2.58, 28.93], [-4.71, 8.81, 26.74], [-2.64, 1.09, 24.53], [-1.11, 0.78, 22.3], [-4.02, 1.43, 33.29], [-4.52, 3.0, 31.1], [-5.0, 4.57, 28.93], [-4.18, 1.47, 26.76], [-4.68, 2.99, 24.57], [-3.07, 2.71, 22.18], [-6.07, 3.43, 33.29], [-6.56, 5.0, 31.1], [-7.05, 6.56, 28.93], [-6.24, 3.47, 26.77], [-6.71, 5.02, 24.61], [-5.13, 4.51, 22.43], [-5.32, 6.08, 33.29], [-5.82, 7.66, 31.1], [-6.3, 9.22, 28.93], [-5.49, 6.15, 26.77], [-5.88, 7.73, 24.54], [-4.27, 7.3, 22.21], [-7.37, 8.08, 33.29], [-5.26, 0.34, 31.1], [-5.74, 1.91, 28.93], [-7.51, 8.12, 26.75], [-5.34, 0.32, 24.54], [-6.27, 9.25, 22.17], [-6.81, 0.77, 33.29], [-7.3, 2.34, 31.1], [-7.79, 3.91, 28.93], [-6.95, 0.81, 26.74], [-7.51, 2.39, 24.6], [-6.06, 1.78, 22.45], [-8.85, 2.76, 33.29], [-9.35, 4.33, 31.1], [-9.83, 5.9, 28.93], [-9.03, 2.82, 26.77], [-9.45, 4.44, 24.6], [-7.89, 3.87, 22.3], [-8.11, 5.42, 33.29], [-8.61, 6.99, 31.1], [-9.09, 8.56, 28.93], [-8.28, 5.49, 26.78], [-8.7, 7.03, 24.51], [-6.93, 6.53, 22.4], [-10.15, 7.41, 33.29], [-10.65, 8.98, 31.1], [-8.53, 1.25, 28.93], [-10.29, 7.48, 26.74], [-10.74, 9.06, 24.5], [-9.19, 8.5, 22.21]], "relaxed_positions_A": [[-2.58, 6.11, 7.03], [-2.6, 3.6, 7.42], [-10.41, 0.84, 8.24], [-10.41, 5.82, 8.39], [-10.41, 3.33, 8.57], [-9.06, 7.95, 8.75], [-11.74, 7.96, 8.76], [-2.6, 1.68, 9.16], [-2.6, 5.16, 9.49], [-10.4, 0.84, 10.82], [-10.4, 8.81, 10.85], [-3.92, 3.38, 10.91], [-1.28, 3.38, 10.91], [-2.6, 7.19, 11.01], [-10.41, 5.9, 11.11], [-2.6, 1.56, 12.31], [-2.6, 5.15, 12.74], [-9.1, 8.07, 13.13], [-11.7, 8.07, 13.13], [-10.4, 3.46, 13.21], [-10.4, 0.98, 13.32], [-10.4, 5.91, 13.86], [-2.6, 3.04, 14.29], [-2.6, 0.32, 14.71], [-2.6, 6.77, 15.13], [-10.4, 2.39, 15.6], [-2.6, 9.2, 15.8], [-3.9, 4.61, 15.91], [-1.3, 4.61, 15.89], [-10.41, 7.55, 16.27], [-2.59, 1.78, 16.69], [-2.61, 6.73, 17.85], [-10.43, 5.54, 18.05], [-6.5, 9.23, 18.08], [-3.93, 9.2, 18.1], [-2.6, 3.84, 18.14], [-10.4, 2.5, 18.11], [-10.45, 7.58, 19.86], [-2.58, 1.63, 19.82], [-9.12, 4.62, 20.21], [-11.68, 4.55, 20.28], [-13.0, 9.2, 20.35], [-2.53, 6.78, 20.43], [-10.31, 2.34, 20.57], [-7.78, 6.11, 7.03], [-7.81, 3.6, 7.42], [-5.2, 0.84, 8.24], [-5.21, 5.82, 8.39], [-5.21, 3.33, 8.57], [-3.86, 7.95, 8.75], [-6.54, 7.96, 8.76], [-7.8, 1.68, 9.16], [-7.81, 5.16, 9.49], [-5.2, 0.84, 10.82], [-5.2, 8.81, 10.85], [-9.12, 3.38, 10.91], [-6.49, 3.38, 10.91], [-7.8, 7.19, 11.01], [-5.2, 5.9, 11.11], [-7.8, 1.56, 12.31], [-7.8, 5.15, 12.74], [-3.9, 8.07, 13.13], [-6.5, 8.07, 13.13], [-5.2, 3.46, 13.21], [-5.2, 0.98, 13.32], [-5.2, 5.91, 13.86], [-7.8, 3.04, 14.29], [-7.8, 0.32, 14.71], [-7.8, 6.77, 15.13], [-5.2, 2.39, 15.6], [-7.82, 9.2, 15.79], [-9.11, 4.61, 15.9], [-6.5, 4.62, 15.88], [-5.21, 7.53, 16.23], [-7.81, 1.81, 16.69], [-7.82, 6.74, 17.83], [-5.22, 5.58, 18.04], [-11.68, 9.26, 18.11], [-9.14, 9.26, 18.1], [-7.76, 3.88, 18.12], [-5.2, 2.53, 18.11], [-5.31, 7.59, 19.9], [-7.71, 1.77, 19.87], [-3.9, 4.75, 20.23], [-6.52, 4.79, 20.26], [-5.21, 0.09, 20.35], [-8.01, 6.91, 20.4], [-5.04, 2.58, 20.58], [-9.55, 0.09, 33.33], [-10.04, 1.66, 31.14], [-10.53, 3.23, 28.98], [-9.7, 0.14, 26.77], [-10.23, 1.74, 24.62], [-8.74, 1.22, 22.23], [-1.19, 2.08, 33.33], [-1.68, 3.65, 31.14], [-2.17, 5.22, 28.98], [-1.38, 2.15, 26.8], [-1.94, 3.74, 24.65], [-10.74, 3.47, 22.56], [-3.23, 4.08, 33.33], [-3.73, 5.65, 31.14], [-4.21, 7.22, 28.98], [-3.44, 4.15, 26.81], [-3.96, 5.74, 24.62], [-2.34, 5.32, 22.48], [-10.85, 4.74, 33.33], [-11.35, 6.31, 31.14], [-11.83, 7.88, 28.98], [-11.05, 4.81, 26.8], [-11.48, 6.39, 24.61], [-9.91, 5.98, 22.21], [-2.49, 6.73, 33.33], [-2.99, 8.31, 31.14], [-0.87, 0.57, 28.98], [-2.67, 6.81, 26.77], [-3.14, 8.4, 24.54], [-11.88, 7.95, 22.33], [-4.53, 8.73, 33.33], [-2.43, 1.0, 31.14], [-2.91, 2.56, 28.98], [-4.69, 8.8, 26.78], [-2.63, 1.08, 24.56], [-1.11, 0.78, 22.34], [-3.98, 1.42, 33.33], [-4.47, 2.99, 31.14], [-4.96, 4.56, 28.98], [-4.15, 1.46, 26.8], [-4.66, 2.99, 24.62], [-3.05, 2.71, 22.17], [-6.02, 3.41, 33.33], [-6.51, 4.98, 31.14], [-7.0, 6.55, 28.98], [-6.21, 3.46, 26.81], [-6.7, 5.02, 24.65], [-5.12, 4.5, 22.46], [-5.28, 6.07, 33.33], [-5.77, 7.64, 31.14], [-6.26, 9.21, 28.98], [-5.47, 6.14, 26.81], [-5.88, 7.72, 24.56], [-4.28, 7.28, 22.2], [-7.32, 8.06, 33.33], [-5.21, 0.33, 31.14], [-5.7, 1.9, 28.98], [-7.47, 8.11, 26.78], [-5.34, 0.32, 24.58], [-6.27, 9.25, 22.19], [-6.76, 0.75, 33.33], [-7.26, 2.32, 31.14], [-7.74, 3.89, 28.98], [-6.93, 0.79, 26.78], [-7.49, 2.38, 24.64], [-6.07, 1.77, 22.48], [-8.81, 2.75, 33.33], [-9.3, 4.32, 31.14], [-9.79, 5.89, 28.98], [-9.0, 2.81, 26.82], [-9.45, 4.43, 24.63], [-7.91, 3.84, 22.3], [-8.06, 5.41, 33.33], [-8.56, 6.98, 31.14], [-9.04, 8.54, 28.98], [-8.26, 5.48, 26.81], [-8.69, 7.03, 24.55], [-6.93, 6.51, 22.42], [-10.11, 7.4, 33.33], [-10.6, 8.97, 31.14], [-8.48, 1.23, 28.98], [-10.27, 7.47, 26.78], [-10.72, 9.05, 24.53], [-9.21, 8.5, 22.24]], "largest_force_eV_per_A": 0.01}, "run_times": ["structure search with the learned potential PET-MAD and D3 (172 atoms): 615 s on 16 vCPUs (AMD EPYC).", "r²SCAN+rVV10 relaxation of a slab in our DFT code, 5 runs (84 to 172 atoms): 75 to 909 s each on 16 vCPUs (AMD EPYC).", "r²SCAN+rVV10 single point of a slab in our DFT code, 2 runs (172 atoms): 338 to 604 s each on 60 vCPUs (AMD EPYC, Intel Xeon).", "r²SCAN+rVV10 single point of a slab in our DFT code, 3 runs (84 to 88 atoms): 140 to 202 s each on 16 vCPUs (AMD EPYC)."]}